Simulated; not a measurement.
{"formula": "Cu2CdSnTe3Se", "space_group": "Cm", "property": "phonon spectrum", "method": {"name": "harmonic phonons by finite displacements in r²SCAN+rVV10", "program": "The DFT code for the forces and phonopy 4.13 for the dynamical matrices, with our own scripts for the force constants, their interpolation and the sums", "known_error": "In our tests of r²SCAN on insulators without moments, the highest optical frequency at Γ, without any longitudinal shift, was typically 1.3% from the measured one (91 crystals) and the entropy at 298 K 1.2% (62), with nine in ten within about 6 and 4%, but one soft polar mode was 30% too low. Those tests had phonopy's usual interpolation, and not this one, which hasn't been tested against measurement. It's least sure for the softest sound waves, which it can make too stiff or too soft, and so for the displacements, above all in layers, chains or molecules."}, "notes": ["The force constants are from frozen waves at 6 distinct wavevectors, on a superlattice that is at least 12 Å across.", "The band gap in r²SCAN+rVV10 is too small for Born charges, so the LO–TO splitting is left out near Γ, and the top of each band of modes may be too low. So may the highest frequency, and any gap between the bands may be too wide or not be real.", "The sums over the modes are given whether or not the crystal survives to each temperature, and leave out anharmonicity and thermal expansion.", "An instability between the calculated wavevectors could be missed, as could a weak one to a uniform strain.", "The Debye temperature is that of a Debye spectrum with the same mean frequency, and can lie far from the usual one, which rests on the sound waves.", "Wavevectors q are in the reciprocal axes of the conventional cell. After ≡ comes the shortest equivalent one.", "The values leave out spin–orbit coupling.", "The remaining notes are on the crystal's structure and ground state.", "r²SCAN+rVV10 puts Cu's and Ag's filled d levels too high, so such a compound's gap is typically 0.6 to 1.1 eV too narrow, and can close.", "With spin–orbit coupling a gap in r²SCAN+rVV10 is usually too narrow, so it needn't be nearer the real one than the gap without."], "caution": "Some of these results are doubtful; see the notes after them.", "values": {"has_imaginary_modes": false, "highest_frequency_cm-1": 213, "optical_frequencies_at_gamma_cm-1": [43, 43, 61, 61, 66, 69, 130, 132, 133, 140, 140, 146, 158, 158, 159, 171, 180, 181, 184, 185, 208], "frequencies_at_zone_boundary_cm-1": {"q = (1, 0, 0) ≡ (0, 1, 0)": [33, 36, 36, 39, 41, 45, 61, 66, 107, 114, 116, 134, 142, 147, 151, 156, 160, 162, 172, 179, 179, 186, 188, 210], "q = (0, 0, 1/2)": [33, 36, 42, 43, 47, 50, 56, 58, 84, 96, 136, 137, 147, 150, 151, 156, 159, 159, 172, 179, 179, 189, 189, 213], "q = (1, 0, 1/2)": [34, 34, 38, 39, 41, 43, 59, 66, 104, 116, 118, 129, 146, 146, 153, 154, 157, 164, 172, 181, 182, 186, 186, 211], "q = (1/2, 1/2, 1/2)": [40, 41, 50, 53, 54, 58, 66, 67, 90, 98, 118, 127, 140, 143, 149, 153, 159, 170, 172, 177, 184, 186, 192, 210], "q = (1/2, 1/2, 0)": [40, 42, 48, 52, 55, 59, 67, 68, 92, 95, 119, 124, 140, 143, 152, 153, 160, 169, 171, 177, 186, 186, 193, 207]}, "dispersion_cm-1": {"(ζ, 0, 0)": {"ζ = 0": [0, 0, 0, 43, 43, 61, 61, 66, 69, 130, 132, 133, 140, 140, 146, 158, 158, 159, 171, 180, 181, 184, 185, 208], "ζ = 1/4*": [19, 21, 42, 43, 49, 57, 58, 66, 68, 126, 127, 129, 143, 144, 147, 155, 157, 165, 171, 180, 182, 185, 187, 207], "ζ = 1/2*": [30, 35, 43, 47, 51, 60, 62, 65, 81, 118, 119, 125, 144, 145, 151, 154, 158, 170, 170, 179, 181, 186, 190, 208], "ζ = 3/4*": [33, 38, 40, 45, 47, 51, 59, 62, 108, 110, 117, 127, 143, 147, 151, 155, 159, 166, 172, 179, 180, 187, 189, 209], "ζ = 1": [33, 36, 36, 39, 41, 45, 61, 66, 107, 114, 116, 134, 142, 147, 151, 156, 160, 162, 172, 179, 179, 186, 188, 210]}, "(0, ζ, 0)": {"ζ = 0": [0, 0, 0, 43, 43, 61, 61, 66, 69, 130, 132, 133, 140, 140, 146, 158, 158, 159, 171, 180, 181, 184, 185, 208], "ζ = 1/4*": [15, 19, 35, 43, 48, 58, 61, 66, 71, 124, 128, 134, 139, 143, 147, 156, 160, 160, 171, 178, 184, 185, 186, 207], "ζ = 1/2*": [27, 37, 43, 45, 52, 59, 64, 65, 73, 116, 127, 130, 141, 144, 149, 156, 159, 161, 172, 178, 184, 186, 187, 208], "ζ = 3/4*": [34, 39, 41, 43, 46, 49, 55, 69, 93, 115, 122, 131, 143, 148, 148, 157, 159, 162, 172, 178, 182, 186, 188, 209], "ζ = 1": [33, 36, 36, 39, 41, 45, 61, 66, 107, 114, 116, 134, 142, 147, 151, 156, 160, 162, 172, 179, 179, 186, 188, 210]}, "(0, 0, ζ)": {"ζ = 0": [0, 0, 0, 43, 43, 61, 61, 66, 69, 130, 132, 133, 140, 140, 146, 158, 158, 159, 171, 180, 181, 184, 185, 208], "ζ = 1/8*": [13, 13, 24, 43, 43, 59, 60, 65, 68, 129, 132, 133, 140, 142, 146, 158, 158, 159, 171, 180, 181, 185, 186, 208], "ζ = 1/4*": [24, 25, 43, 43, 47, 55, 56, 61, 64, 121, 134, 135, 142, 145, 148, 158, 159, 159, 172, 180, 180, 187, 187, 210], "ζ = 3/8*": [31, 33, 43, 43, 49, 52, 57, 59, 70, 107, 136, 136, 146, 148, 149, 157, 159, 159, 172, 179, 179, 188, 189, 212], "ζ = 1/2": [33, 36, 42, 43, 47, 50, 56, 58, 84, 96, 136, 137, 147, 150, 151, 156, 159, 159, 172, 179, 179, 189, 189, 213]}}, "density_of_states": {"bin_width_cm-1": 20, "percent_of_modes": [0, 7, 20, 8, 2, 6, 8, 20, 13, 12, 4]}, "mean_frequency_cm-1": 120, "mean_frequency_by_element_cm-1": {"Cu": 121, "Cd": 96, "Sn": 130, "Te": 114, "Se": 148}, "debye_temperature_of_the_mean_frequency_K": 230, "widest_gap_cm-1": 14, "branch_groups": [{"branches": 23, "range_cm-1": [0, 193], "kinetic_energy_percent": {"Te": 39, "Cu": 26, "Cd": 13, "Sn": 11, "Se": 11}}, {"branches": 1, "range_cm-1": [207, 213], "kinetic_energy_percent": {"Se": 50, "Sn": 42}}], "zero_point_energy_meV_per_atom": 22.3, "vibrational_free_energy_meV_per_atom": {"50 K": 21, "100 K": 14, "200 K": -14, "298 K": -53, "600 K": -216, "1000 K": -493}, "vibrational_entropy_J_per_K_mol_atoms": {"50 K": 7.8, "100 K": 18.5, "200 K": 33.4, "298 K": 42.8, "600 K": 60.0, "1000 K": 72.6}, "isochoric_heat_capacity_J_per_K_mol_atoms": {"50 K": 11.3, "100 K": 19.1, "200 K": 23.2, "298 K": 24.1, "600 K": 24.7, "1000 K": 24.9}, "isochoric_specific_heat_at_298_K_J_per_g_K": 0.235, "mean_on_site_force_constant_N_per_m": {"Cu": 64, "Cd": 78, "Sn": 149, "Te": 119, "Se": 118}, "rms_displacement_along_one_axis_at_298_K_Å": {"Cu": 0.141, "Cd": 0.137, "Sn": 0.11, "Te": 0.114, "Se": 0.114}, "rms_displacement_along_one_axis_at_0_K_Å": {"Cu": 0.054, "Cd": 0.047, "Sn": 0.04, "Te": 0.04, "Se": 0.045}, "rms_displacement_by_axis_at_298_K_Å": {"Cu": {"a": 0.137, "b": 0.14, "c": 0.143}, "Cd": {"a": 0.137, "b": 0.138, "c": 0.137}, "Sn": {"a": 0.113, "b": 0.112, "c": 0.107}, "Te": {"a": 0.116, "b": 0.114, "c": 0.115}, "Se": {"a": 0.112, "b": 0.118, "c": 0.108}}}, "structure": {"cell": {"a": 8.645, "b": 8.661, "c": 7.406, "beta": 125.35}, "sites": [["Cu", "4b", 0, 0.2374, 0], ["Cd", "2a", 0.4826, 0, 0.478], ["Sn", "2a", 0.0055, 0, 0.483], ["Te", "2a", 0.6099, 0, 0.2022], ["Te", "4b", 0.1379, 0.2489, 0.7732], ["Se", "2a", 0.1045, 0, 0.2104]], "relaxed_in": "r²SCAN+rVV10", "starting_structure": "a calculated one from the Open Quantum Materials Database"}, "ground_state": {"method": "r²SCAN+rVV10", "program": "dft", "energy_above_hull_meV_per_atom": 25, "magnetic_order": "none"}, "notes_on_the_results": {"notes": ["For the interpolation, each force constant is shared among its pair's periodic images, with weights that fall as the seventh power of their distance, and the shares are then adjusted to meet Born and Huang's conditions of rotational invariance and zero stress. That leaves the modes at the superlattice's own wavevectors as they were calculated.", "With so small a gap the electrons are smeared by 0.15 eV, as a metal's are, which can put some of them across it.", "The zone's boundary is listed only where a wave doubles the cell. The softest mode there has 47% of its kinetic energy on Te, 30% on Cd and 20% on Sn, and moves the atoms mostly along b. Cd moves furthest.", "The dispersion's lines are in the reciprocal axes of the conventional cell, and run from Γ up to the wave that doubles the primitive cell. A point with * is interpolated, which is least sure for the lowest branches, and can make a real mode imaginary, or an imaginary one real. Without the LO–TO splitting, its longitudinal modes may be too low at ζ = 0, and any interpolated point is less sure."]}, "run_times": {"this_property": ["r²SCAN+rVV10 single point, 121 runs: from 25 s (8 atoms, 480 k-points) to 2.0 min (16 atoms, 240 k-points) on 16 vCPUs, summing to 2.1 h.", "phonopy, phonon spectrum and thermal properties from given force constants (8 atoms): 2 s on 4 vCPUs (AMD EPYC).", "phonopy, phonon spectrum and thermal properties from given force constants (8 atoms): 1 s on 1 vCPU (Intel Xeon).", "phonopy, phonon density of states from given force constants (8 atoms): 1 s on 1 vCPU (Intel Xeon).", "phonopy, phonon dispersion from given force constants (8 atoms): 1 s on 1 vCPU (Intel Xeon).", "Together these used 33 vCPU-hours."]}}